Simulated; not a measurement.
{"fragment": "Nb(CH3NCH2)(N(CH3)2)", "formula": "NbC4H11N2", "face": "NbSi₂(10-12)", "about": "Part of a network of reactions for the thermal atomic layer deposition of NbSi2 on itself. The slab was cut from the crystal at rev-vdW-DF2's lattice (a = 4.810, c = 6.607 Å), and is 7.6 Å thick, with its lowest 52% of atoms held and Si outermost. In rev-vdW-DF2 it had the lowest surface energy, by only 1 to 3%, of 24 endings of 6 low-index faces that aren't polar, each in its smallest cell, at chemical potentials midway between those of the film's equilibria with its two neighbouring solids. In rev-vdW-DF2's tests of this slab with Cl, CO and an adatom, a finer k-mesh than the energies' moved an energy of adsorption by up to 0.006 eV (0.5%), a wider cell (where the site was the same) by 0.01 eV (1.0%), and more held layers by 0.03 eV (2.5%), where the percentages are of those energies' mean size.", "method": "Plane-wave PAW DFT. rev-vdW-DF2 made the structures and vibrations, from starts that learned potentials proposed, and r²SCAN+rVV10, optB88-vdW and RPBE are single points on those structures. optB88-vdW is close kin to rev-vdW-DF2, so their agreement shows little, and RPBE has no dispersion, so it binds large fragments too weakly. A star marks what is adsorbed. Each fragment is alone in its cell on a clean face, where a film that grows is crowded and rough. Energies are electronic, with no zero-point energy unless they say so. The slab is Nb27Si60, with its lowest 45 atoms held, in a cell of 1.53 nm² by 25 Å, with a dipole correction. Its k-mesh is 2×2 shifted for structures and 3×3 shifted for energies, which are extrapolated from a Gaussian smearing of 0.2 eV. Each energy had a search for lower electronic states. rev-vdW-DF2's also tested for a magnet, and the other methods have spin only where it found one. Free molecules and solids were relaxed in rev-vdW-DF2 too, in cells and meshes of their own, and each method has one cutoff for them and the slab. Atoms count as bonded within 1.22 times the sum of their covalent radii plus 0.1 Å, and hollows of different stacking aren't told apart. Wavenumbers are with the slab held still, so by the reduced mass the stretch of a bond to one of its atoms is too low, by up to about half where that atom is much the lighter.", "search": "The learned potential PET-MAD relaxed 112 starts, which were made by docking it at random sites. It then tried 96 changes to the lowest. Another learned potential relaxed 144 more starts. DFT relaxed 5 of the proposed structures.", "known_errors": ["Against 9 binding energies of H, O and small molecules on Ru, Rh and Ir, derived from measurements, the mean absolute error was 0.33 eV (29% of the mean size) in rev-vdW-DF2, 0.49 (43%) in r²SCAN+rVV10, 0.33 (29%) in optB88-vdW and 0.29 (25%) in RPBE. In rev-vdW-DF2, all of them were too strong. RPBE's error is mostly that of NH₃ and two alkanes, which it binds too weakly or not at all. In rev-vdW-DF2, 7 differences between them of over 0.2 eV (0.61 on average) were 25% off, and 100% had the right sign. So rev-vdW-DF2 missed our pass mark (0.2 eV and 25%, with differences under 50% off and 85% right in sign). Trends between faces are barely tested. No measured case had a halogen, a precursor or a large ligand, or was on Mo or a compound.", "In all 26 whole reactions that were checked against tabulated enthalpies (of metal halides, carbonyls and RuO₄), all four methods put the way from the gaseous precursor to the film too far uphill, by a mean 1.6 to 1.9 eV a molecule (47% to 57% of the mean size). Their spread doesn't show this error, and how it's shared among the steps is unknown.", "A random 75 early fragments were searched again, about three times as hard and from another seed. In rev-vdW-DF2 that found a state over 0.1 eV lower (3% of a mean formation energy) in 6 of them, by at most 0.8 eV. The larger ones among them had had about 50 to 65 starts on PET-MAD, where later ones have 112."], "first_starts_that_became_something_else_on_PET-MAD": {"Nb(N(CH3)2)* + CH3NCH2*": 1}, "formation_energy_eV": {"reaction": "Nb(solid) + 4 CH4(g) + 2 NH3(g) → Nb(CH3NCH2)(N(CH3)2)* + 5.5 H2(g)", "rev-vdW-DF2": 1.77, "r²SCAN+rVV10": 2.0, "optB88-vdW": 1.69, "RPBE": 3.8, "range": "2.11 eV, 91% of their mean size (0.31 eV without RPBE)", "signs": "agree"}, "in_rev-vdW-DF2": {"bonded": "Nb to 2 Nb and 4 Si; C to 1 Si; N to 1 Nb; N to 1 Si", "bonds_to_the_slab_Å": {"Nb1–Si(s)": [2.49, 2.55, 2.68, 2.75], "Nb1–Nb(s)": [3.08, 3.12], "C2–Si(s)": [1.91], "N5–Nb(s)": [2.26], "N14–Si(s)": [1.87]}, "own_bonds_Å": {"Nb1–N5": 2.18, "C2–N5": 1.49, "N5–C6": 1.48, "Nb1–N14": 2.35, "C10–N14": 1.48, "N14–C15": 1.48}, "bader_charge_e": -0.84, "bader_charges_e": {"Nb1": 1.06, "C2": -0.37, "N5": -1.14, "C6": 0.29, "C10": 0.29, "N14": -1.37, "C15": 0.29}, "work_function_eV": {"clean": 4.98, "with_it": 3.87}, "d_band_centre_of_the_bonded_atoms_when_clean_eV": 0.64, "largest_move_of_a_slab_atom_Å": 0.35, "poses_and_their_eV_above_it_on_the_structures_mesh": [["Nb to 2 Nb and 4 Si; C to 1 Si; N to 1 Nb; N to 1 Si", 0.0], ["Nb to 2 Nb and 5 Si; C to 1 Si; N to 1 Nb", 0.08], ["Nb to 2 Nb and 4 Si; C to 1 Si; N to 1 Nb", 0.09]], "structure_Å": "Nb1 0.00 0.00 0.88; C2 -1.32 -2.51 1.75; H3 -2.14 -3.09 2.22; H4 -0.44 -2.57 2.42; N5 -1.77 -1.11 1.49; C6 -2.52 -0.57 2.65; H7 -3.39 -1.20 2.86; H8 -1.88 -0.54 3.56; H9 -2.87 0.45 2.43; C10 2.72 -0.72 2.50; H11 2.16 -1.02 3.41; H12 3.76 -0.49 2.80; H13 2.74 -1.58 1.81; N14 2.08 0.45 1.87; C15 2.11 1.59 2.80; H16 1.52 1.36 3.71; H17 3.14 1.82 3.11; H18 1.68 2.48 2.32; Si(s) -0.23 -0.02 -1.60; Nb(s) -2.58 -0.92 -0.61; Nb(s) 0.61 2.52 -0.77; Si(s) 1.61 -1.49 -0.65; Si(s) 2.48 0.91 0.10; Si(s) -1.76 1.64 0.05; Si(s) -1.07 -3.12 -0.05"}, "run_times": ["a search for a fragment's poses with the learned potential PET-MAD (105 atoms): 1,161 s on 16 vCPUs (Intel Xeon).", "relaxations with a learned potential, and not DFT (105 atoms): 34 s on one shared H100.", "rev-vdW-DF2 relaxation of a slab, 6 runs (87 to 105 atoms): 33 to 668 s each on 16 vCPUs (AMD EPYC, Intel Xeon).", "rev-vdW-DF2 single point on a slab, with a search for lower electronic states, 4 runs (87 to 105 atoms): 16 to 334 s each on 16 vCPUs (AMD EPYC).", "r²SCAN+rVV10 single point on a slab, with a search for lower electronic states, 2 runs (87 to 105 atoms): 89 to 355 s each on 16 vCPUs (AMD EPYC, Intel Xeon).", "optB88-vdW single point on a slab, with a search for lower electronic states, 2 runs (87 to 105 atoms): 48 to 57 s each on 16 vCPUs (AMD EPYC).", "RPBE single point on a slab, with a search for lower electronic states, 2 runs (87 to 105 atoms): 24 to 62 s each on 16 vCPUs (AMD EPYC, Intel Xeon).", "rev-vdW-DF2 force constants of an adsorbate by finite differences in the DFT code, 3 runs (105 atoms): 664 to 1,664 s each on 16 vCPUs (AMD EPYC, Intel Xeon)."]}